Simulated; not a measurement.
{"formula": "Zr2PdCu3In2", "space_group": "P-4m2", "property": "phonon-limited electrical resistivity", "method": {"name": "Harmonic phonons and their coupling to the electrons by linear response in r²SCAN, without spin–orbit coupling, and then the Boltzmann equation, whose result our own script scales to the converged plasma energy", "program": "dft", "known_error": "In our tests it gave 0.35 to 1.6 times the measured resistivities of 37 compounds, and typically 0.85 times."}, "notes": ["The mesh of phonons stands for a supercell 11 Å wide. The electrons' smearing of 0.4 eV, with which the phonons were calculated, can hide a weak charge-density wave. For the sums over the Fermi surface, the phonons and their coupling were interpolated onto a much denser mesh.", "The resistivity that is given without an axis is the inverse of the conductivity's mean over directions, the mean free path is a mean too, and the plasma energy a root mean square.", "In our tests on 20 superconductors, λ in r²SCAN was typically 1.5 times the value inferred from experiment."], "caution": "Some of these results are doubtful; see the notes after them.", "values": {"resistivity_300K_microohm_cm": 19, "resistivity_by_axis_300K_microohm_cm": {"a": 19, "c": 19}, "resistivity_rise_300K_percent_per_K": 0.35, "resistivity_77K_microohm_cm": 3.7, "resistivity_of_8nm_wire_along_best_of_three_axes_300K_microohm_cm": 33, "current_weighted_mean_free_path_300K_nm": 11, "drude_lifetime_300K_fs": 16, "electronic_thermal_conductivity_by_wiedemann_franz_300K_W_per_m_K": 38, "plasma_energy_eV": 4.0, "plasma_energy_by_axis_eV": {"a": 4.0, "c": 4.0}, "root_mean_square_fermi_speed_1e6_m_per_s": 0.67, "states_of_both_spins_at_fermi_level_per_eV_per_atom": 0.23, "electron_phonon_coupling_lambda": 0.23, "transport_electron_phonon_coupling": 0.26, "phonon_energy_below_which_half_of_the_transport_coupling_lies_meV": 11, "phonon_energy_below_which_half_of_the_resistivity_at_77K_lies_meV": 9.6}, "structure": {"cell": {"a": 4.553, "c": 6.444}, "sites": [["Zr", "2g", 0, 0.5, 0.2538], ["Pd", "1a", 0, 0, 0], ["Cu", "1b", 0.5, 0.5, 0], ["Cu", "1c", 0.5, 0.5, 0.5], ["Cu", "1d", 0, 0, 0.5], ["In", "2g", 0, 0.5, 0.7454]], "relaxed_in": "r²SCAN", "starting_structure": "a calculated one from the Open Quantum Materials Database"}, "ground_state": {"method": "r²SCAN", "program": "dft", "energy_above_hull_meV_per_atom": 0, "magnetic_order": "none"}, "notes_on_the_results": {"notes": ["The density of states is averaged over much less than 0.1 eV, and a mean over that range differs from it.", "In μΩ cm, the resistivity is 1207 times the transport coupling, λ_tr, over the square of the plasma energy in eV, times 0.97 for how fully 300 K excites the phonons, and times 1.00 for the rest: the current favours the states that scatter least, and the bands change within kT of the Fermi level. The rise with temperature and the value at 77 K are by Ziman's formula, which at 77 K lay 10 to 80% above the full Boltzmann equation in our tests.", "The wire is a square one along c, the best of three directions at right angles, whose walls scatter every electron diffusely. Wires in other directions may differ: in our two tests on cubic metals, they gave up to 7% more in NiAl, and about twice as much in ReO₃.", "The mean free path isn't scaled to the converged plasma energy, and its convergence with the mesh for the Fermi surface wasn't checked. With an eighth of the points on the mesh for the Fermi surface, the resistivity comes out within 1%, and the wire's differs by under 1%. The full mesh's density of states is within 3% of the converged one. The phonons' own mesh wasn't refined. At q = (0, 0, 0.5), q = (0.5, 0, 0.5) and q = (0.5, 0.5, 0.5) in the reciprocal axes of the cell that is given, where a distortion would double the primitive cell, the phonons are merely interpolated, so an instability there could be missed."]}, "run_times": {"this_property": ["r²SCAN single point, 2 runs (8 atoms): 9 s (64 k-points) and 22 s (640 k-points) on 4 vCPUs (Intel Xeon).", "r²SCAN relaxation (8 atoms, 256 k-points, 2 steps): 18 s on 4 vCPUs (Intel Xeon).", "r²SCAN DFPT electron–phonon coupling with its ground state, Boltzmann resistivity and Eliashberg equations (8 atoms, 216 k-points, 8-point q-mesh, 4,096-point fine k- and q-mesh): 30 min on 60 vCPUs (Intel Xeon).", "Together these used 30 vCPU-hours."]}}